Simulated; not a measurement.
{"formula": "Sc3HfSb4", "space_group": "Cmmm", "property": "orbital make-up of the electronic states", "method": {"name": "r²SCAN+rVV10, with Löwdin's projections of the states", "program": "our DFT code", "known_error": "In our tests on 61 crystals, our DFT code and VASP agreed within 0.05 eV on a centre and 1 point on a share nine times in ten, but another choice of orbitals often changes a share by 10 to 60% of itself, and typically moves a centre by 0.1 eV, or by 0.3 for an early metal's d and 0.7 for a metal's p."}, "notes": ["Our DFT code projects the states on free atoms' orbitals, made orthogonal by Löwdin's method, and our own script averages over energy, so counts and shares are approximate.", "A shell's centre is the mean energy of the middle 80% of its filled states, over all its element's atoms, and its marks are the means around their 10% and 90% points. Its count includes its share of the bonds, so a formally empty shell has one too.", "Energies are from the Fermi level, and states are counted down to −17 eV. A shell may have gaps between its marks, so its centre is a mean and needn't be a level. Weight in a distant band can pull a mark far out, and the centre too.", "Densities of states are of both spins, and are converged to about 5%, except beside narrow peaks and in dips. Those at the Fermi level are averaged over about 0.1 eV, so beside a steep edge they take in its tail.", "The rest of the states lies in shells that aren't named, such as most elements' outer s, or in no orbital, as between the atoms. Most metals' empty p shells aren't projected on, so their neighbours' counts and shares take in part of that weight.", "The d shell of Sc is wide enough to take in part of the neighbours' states, so its weight in the filled states and at the Fermi level can be too high.", "These states are calculated without spin–orbit coupling, which would split Hf 5d and Sb 5p."], "values": {"filled_shells": {"Sc 3d": {"electrons_per_atom": 1.9, "centre_eV": -2.6, "lower_mark_eV": null, "upper_mark_eV": -0.8}, "Hf 5d": {"electrons_per_atom": 3.0, "centre_eV": null, "lower_mark_eV": null, "upper_mark_eV": -0.9}, "Sb 5s": {"electrons_per_atom": 1.6, "centre_eV": -9.94, "lower_mark_eV": -10.8, "upper_mark_eV": -8.4}, "Sb 5p": {"electrons_per_atom": 3.9, "centre_eV": -3.13, "lower_mark_eV": -4.8, "upper_mark_eV": -1.7}}, "states_at_the_fermi_level_per_eV_per_atom": 0.28, "mean_states_per_eV_per_atom_in_ranges_from_the_fermi_level": {"−1.5 to 0 eV": 0.2, "−0.3 to 0 eV": 0.24, "0 to 0.3 eV": 0.41, "0 to 1.5 eV": 0.87}, "shares_at_the_fermi_level_percent": {"Sc 3d": 51, "Hf 5d": 27, "Sb 5p": 15, "Sb 5s": 1, "the rest": 6}, "states_at_the_fermi_level_per_eV_per_atom_of_its_element": {"Sc 3d": 0.39, "Hf 5d": 0.62, "Sb 5s": 0.003, "Sb 5p": 0.084}}, "structure": {"cell": {"a": 8.258, "b": 11.655, "c": 4.117}, "sites": [["Sc", "2a", 0, 0, 0], ["Sc", "4f", 0.25, 0.25, 0.5], ["Hf", "2b", 0.5, 0, 0], ["Sb", "4h", 0.2516, 0, 0.5], ["Sb", "4i", 0, 0.2509, 0]], "relaxed_in": "r²SCAN+rVV10", "starting_structure": "a calculated one from the Alexandria database"}, "ground_state": {"method": "r²SCAN+rVV10", "program": "our DFT code", "energy_above_hull_meV_per_atom": 24, "magnetic_order": "none"}, "notes_on_the_results": {"notes": ["Part of Hf 5d lies far down, among the s bands, which pull its lower mark down to −7.8 eV, and can pull its centre too, which comes out at −3.14 eV, so neither is given as a value.", "Part of Sc 3d lies far down, among the s bands, which pull its lower mark down to −6.7 eV, so that isn't given as a value.", "Within 1.5 eV of the Fermi level the density of states, per eV and atom and averaged over about 0.1 eV, is highest (1.99) at the upper end of that range. Within 1.5 eV of the Fermi level it is lowest (0.13) at −0.70 eV."]}, "run_times": {"this_property": ["Our DFT code, r²SCAN+rVV10 single point with density of states (8 atoms, 324 k-points, 1,600-point k-mesh for the density of states): 30 s on 16 vCPUs (AMD EPYC)."]}}